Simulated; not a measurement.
{"formula": "CsK2CoO2", "space_group": "I4/mmm", "property": "effective masses", "method": {"name": "r²SCAN without spin–orbit coupling or phonons, as the bare bands' conductivity masses, averaged over each edge's carriers at 300 K", "program": "The DFT code and BoltzTraP2 26.3.1", "known_error": "We have no test on magnets or on bands as narrow as its holes', whose masses depend strongly on the functional, and whose real carriers often hop as small polarons."}, "notes": ["A carrier's mass is the harmonic mean over directions.", "The distance to the next band is the least at one k-point, among the states within 0.1 eV of the edge.", "The moments are held in their order, which a real crystal may have lost at 300 K. Another order, even of nearly the same energy, can halve or double a heavy mass.", "Values are capped at 50 mₑ. A heavier mass is only rough, and the interpolation's noise can make it far too light.", "The remaining notes are on the crystal's structure and ground state.", "r²SCAN can choose the wrong magnetic order, or give one to a crystal that really has none."], "caution": "Some of these results are doubtful; see the notes after them.", "structure": {"cell": {"a": 5.261, "c": 9.741}, "sites": [["Cs", "2a", 0, 0, 0], ["K", "4d", 0, 0.5, 0.25], ["Co", "2b", 0, 0, 0.5], ["O", "4e", 0, 0, 0.3212]], "relaxed_in": "r²SCAN", "starting_structure": "a calculated one from the Materials Project"}, "values": {"electron_mass_mₑ": 0.69, "electron_masses_by_direction_mₑ": {"in the ab plane": 0.46, "along c": "over 50"}, "electron_density_of_states_mass_mₑ": 3.3, "effective_density_of_conduction_states_at_300_K_per_cm3": 1.5e+20, "distance_to_the_next_conduction_band_of_its_spin_eV": 0.0, "hole_mass_mₑ": 8.5, "hole_masses_by_direction_mₑ": {"in the ab plane": 5.9, "along c": "over 50"}, "hole_density_of_states_mass_mₑ": 15, "effective_density_of_valence_states_at_300_K_per_cm3": 1.4e+21, "distance_to_the_next_valence_band_of_its_spin_eV": 0.0}, "ground_state": {"method": "r²SCAN", "program": "dft", "energy_above_hull_meV_per_atom": 0, "magnetic_order": "antiferromagnetic"}, "notes_on_the_results": {"notes": ["Electrons: 0.46 mₑ in the ab plane and 80 along c, with a harmonic mean of 0.69. Their density-of-states mass, with all bands and valleys, is 3.32 mₑ. At the edge's own wavevector, the next band of its spin lies 0.01 eV higher. Among the states within 0.1 eV of the edge, that vertical distance falls to zero.", "Holes: 5.94 mₑ in the ab plane and 60 along c, with a harmonic mean of 8.49. Their density-of-states mass, with all bands and valleys, is 14.6 mₑ. At the edge's own wavevector, the next band of its spin lies 0.02 eV lower. Among the states within 0.1 eV of the edge, that vertical distance falls to zero.", "The gap of these bands, 1.29 eV, is well under HSE06's, 2.66, but HSE06 can overstate the gaps of such compounds, so either may be the nearer.", "The magnetic cell is twice as large as the crystal's primitive cell. That folds the bands, so the next band can be the same one, brought from another wavevector.", "The remaining notes are on the crystal's structure and ground state.", "In rougher runs, whose k-points may differ, another magnetic order has nearly the lowest one's energy, and a gap in r²SCAN that is about 0.3 eV narrower.", "Without a U, the gap in r²SCAN of a compound with moments on an open d shell can be several times too narrow."]}, "run_times": {"this_property": ["r²SCAN single point with band energies, 7 runs (12 atoms, 144 k-points, spin-polarised): from 10 s (bands at 2 k-points) to 33 s (bands at 182 k-points) on 16 vCPUs (AMD EPYC), summing to 2.8 min.", "BoltzTraP2, band interpolation and Boltzmann transport (12 atoms, 8 bands, 711 irreducible k-points): 23 s on 4 vCPUs (AMD EPYC).", "Together these used 47 vCPU-minutes."]}}